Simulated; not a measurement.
{"material": "amorphous Sn₇₇In₁₇Al₆ oxide", "family": "amorphous oxide semiconductors", "design": {"base": "Sn", "second": "Al", "second_percent": 6, "third": "In", "third_percent": 17, "fourth": null, "fourth_percent": 0}, "nominal_atomic_percent": {"Al": 2.08, "In": 5.89, "O": 65.34, "Sn": 26.69}, "method": "One cell of this glass, which learned potentials quenched from the melt and DFT then relaxed. One cell's values scatter about the glass's. Springs kept the hot anions from pairing. So fast a quench leaves more disorder than a real glass has, and the composition may really crystallise or unmix. VASP then calculated the cells in r²SCAN+rVV10 at one k-point, without spin. A cell counts as relaxed if no force is over 0.15 eV/Å. A learned potential proposes how the ions follow a strain or a field, and directions in which it slides are pinned. That can leave one cell's modulus a fifth too high. The moduli are Voigt's averages, an upper bound. Neighbours are counted within 1.32 times the cation's usual distance to its three nearest anions, and their means are over the cations. The mean bond length averages each kind of bond's median. The formation energy is from the elements' crystals and molecules, whose runs had their own cutoff and k-meshes, with no correction. The electrons' responses are plain r²SCAN's. ε∞ is from our DFT code, by perturbation theory on a 3×3×3 mesh, with the cells as VASP had relaxed them. The ions' part of κ is VASP's, with Born charges from a finite field at one k-point. The spectrum is VASP's, of independent electrons on a 3×3×3 mesh, with the empty bands raised by HSE06's shift. Tauc's line is fitted where α is 30,000 to 200,000 per cm, and no gap is given where it ends well below the cells' lowest transitions. The index is at 633 nm, from our DFT code's ε∞, with that spectrum's dispersion.", "check_against_measurements": {"summary": "Against measurements on dense films and bulk glasses of oxides and oxynitrides, this method's mean error, and its root-mean-square error in a change, were: density 1% low and 5% (45 cases); Young's modulus 18% low and 21% (29 cases); index 1% high and 3% (34 cases); dielectric constant κ 3% low and 37% (76 cases); Tauc gap 13% low and 23% (31 cases, and 1 with no value). Over amorphous materials of all sorts, they were 1% high and 2% for 50 bond lengths, and 1% high and 13% for 53 coordination numbers. No formation energy or thermal conductivity was compared. Those cases had ε∞ from VASP's finite field at one k-point, so the index and κ with our DFT code's ε∞ haven't been compared with measurements.", "properties": {"density": {"bar": "met", "least_change_taken_as_resolved": "12%"}, "Young's modulus": {"bar": "missed, with an error in a change of 21% (23% among films), against a bar of 11% and 64% for predicting no change", "least_change_taken_as_resolved": "26%"}, "refractive index": {"bar": "missed, with an error in a change of 4.1% among films, against a bar of 3.5% and 19% for predicting no change", "least_change_taken_as_resolved": "7%"}, "dielectric constant κ": {"bar": "missed, with an error in a change of 37% (45% among films), against a bar of 15% and 90% for predicting no change", "least_change_taken_as_resolved": "57%"}, "mean bond length": {"bar": "missed, with an error in a change of 2.7% among films, against a bar of 2% and 22% for predicting no change", "least_change_taken_as_resolved": "4%"}, "mean coordination number": {"bar": "missed, with an error in a change of 13% (15% among films), against a bar of 10% and 69% for predicting no change", "least_change_taken_as_resolved": "17%"}}}, "atoms_in_the_cell": {"Al": 2, "In": 6, "O": 66, "Sn": 27}, "density_g_per_cm3": 6.407, "youngs_modulus_gpa": 110.697, "mean_coordination": 5.771, "mean_bond_length_angstrom": 2.073, "formation_energy_ev_per_atom": -1.803, "static_dielectric_constant": 14.488, "refractive_index": 2.127, "bulk_modulus_gpa": 109.626, "shear_modulus_gpa": 41.562, "electronic_dielectric_constant": 4.273, "hse06_gap_between_levels_at_gamma_ev": 2.224, "failures": [], "structure_from_the_learned_potential": {"cubic_cell_side_angstrom": 10.917, "positions_angstrom": {"Al": [[4.666, 4.98, 10.404], [3.67, 10.489, 2.91]], "In": [[9.188, 2.12, 6.504], [9.122, 1.084, 10.168], [5.929, 0.949, 5.111], [8.243, 9.647, 4.336], [3.458, 10.066, 6.345], [7.898, 4.464, 5.068]], "O": [[7.433, 5.179, 1.319], [9.908, 0.312, 3.814], [8.156, 6.334, 6.07], [5.314, 0.061, 6.897], [3.625, 5.557, 3.849], [4.274, 7.974, 5.665], [10.473, 10.365, 10.369], [10.09, 8.714, 4.823], [5.508, 3.186, 7.861], [6.3, 4.588, 9.818], [9.753, 6.371, 1.203], [6.666, 7.223, 8.113], [10.873, 4.521, 10.028], [1.237, 4.054, 3.748], [8.494, 9.604, 8.751], [8.852, 8.673, 2.407], [8.757, 5.669, 9.258], [4.602, 6.44, 9.47], [9.957, 1.48, 8.298], [4.317, 8.479, 10.828], [0.758, 10.295, 7.443], [1.369, 7.097, 2.82], [1.941, 0.176, 2.794], [1.275, 6.279, 5.345], [10.3, 1.369, 1.208], [4.556, 4.781, 1.225], [2.828, 1.054, 7.178], [7.2, 9.073, 6.122], [1.754, 6.294, 8.224], [1.911, 9.154, 5.007], [7.399, 1.135, 8.851], [4.418, 1.36, 9.504], [9.541, 5.949, 3.833], [2.246, 2.406, 1.192], [6.722, 10.752, 3.49], [0.423, 2.288, 6.072], [5.96, 9.79, 9.34], [3.424, 8.695, 2.79], [0.385, 9.386, 1.739], [10.316, 7.636, 7.411], [10.536, 5.058, 6.805], [4.119, 0.088, 4.49], [9.31, 3.073, 4.596], [10.388, 7.864, 9.939], [5.722, 5.514, 6.327], [1.905, 7.099, 10.787], [1.662, 3.309, 8.161], [8.242, 2.943, 10.5], [6.238, 2.939, 5.207], [9.925, 3.88, 1.881], [1.658, 4.883, 1.176], [1.243, 1.541, 9.95], [3.32, 9.304, 8.418], [6.941, 7.709, 3.871], [7.52, 7.776, 0.387], [5.837, 2.282, 0.687], [4.69, 10.847, 1.437], [8.055, 3.782, 7.091], [2.38, 10.098, 0.145], [3.482, 3.893, 9.771], [3.238, 3.784, 6.114], [8.013, 10.702, 0.587], [7.546, 2.238, 2.532], [4.49, 3.051, 3.246], [6.45, 5.016, 3.666], [7.943, 0.541, 6.031]], "Sn": [[8.01, 6.83, 2.417], [4.161, 10.402, 10.113], [6.58, 0.588, 1.671], [2.914, 3.968, 2.426], [3.632, 2.722, 7.952], [7.155, 5.268, 8.003], [9.043, 4.673, 0.132], [7.064, 10.44, 7.671], [2.941, 7.515, 9.189], [0.492, 9.886, 3.768], [10.72, 6.096, 8.698], [6.268, 2.504, 9.615], [1.631, 3.502, 10.431], [6.155, 3.777, 2.078], [6.269, 7.391, 5.789], [4.822, 4.306, 4.95], [2.136, 8.328, 1.304], [2.768, 7.353, 4.394], [6.101, 7.895, 9.929], [0.172, 5.444, 2.517], [9.549, 2.134, 2.881], [9.34, 8.951, 0.497], [1.167, 0.584, 0.879], [0.956, 1.342, 7.843], [10.39, 9.322, 8.507], [10.172, 6.83, 5.612], [1.228, 4.167, 5.908]]}}, "structure_relaxed_by_dft": {"cubic_cell_side_angstrom": 10.905, "positions_angstrom": {"Al": [[4.657, 4.984, 10.396], [3.671, 10.474, 2.904]], "In": [[9.171, 2.122, 6.5], [9.115, 1.08, 10.158], [5.918, 0.952, 5.105], [8.236, 9.659, 4.341], [3.457, 10.051, 6.338], [7.894, 4.468, 5.06]], "O": [[7.422, 5.176, 1.323], [9.903, 0.323, 3.823], [8.144, 6.337, 6.07], [5.3, 0.078, 6.901], [3.616, 5.551, 3.844], [4.265, 7.967, 5.661], [10.466, 10.35, 10.364], [10.076, 8.705, 4.817], [5.51, 3.182, 7.846], [6.288, 4.588, 9.81], [9.742, 6.383, 1.202], [6.652, 7.225, 8.112], [10.854, 4.508, 10.017], [1.231, 4.038, 3.738], [8.489, 9.583, 8.724], [8.844, 8.677, 2.418], [8.737, 5.668, 9.245], [4.588, 6.435, 9.452], [9.945, 1.455, 8.282], [4.333, 8.474, 10.845], [0.772, 10.273, 7.44], [1.374, 7.087, 2.811], [1.94, 0.162, 2.783], [1.275, 6.269, 5.34], [10.287, 1.35, 1.221], [4.551, 4.778, 1.226], [2.829, 1.043, 7.176], [7.176, 9.074, 6.113], [1.748, 6.251, 8.218], [1.902, 9.143, 5.0], [7.397, 1.134, 8.838], [4.411, 1.361, 9.501], [9.525, 5.946, 3.826], [2.249, 2.405, 1.195], [6.708, 10.741, 3.481], [0.427, 2.272, 6.055], [5.962, 9.785, 9.338], [3.431, 8.678, 2.782], [0.381, 9.357, 1.736], [10.329, 7.628, 7.4], [10.517, 5.039, 6.794], [4.111, 0.084, 4.488], [9.318, 3.087, 4.595], [10.388, 7.845, 9.934], [5.697, 5.519, 6.33], [1.909, 7.091, 10.766], [1.658, 3.305, 8.148], [8.237, 2.941, 10.485], [6.239, 2.939, 5.205], [9.925, 3.877, 1.866], [1.66, 4.891, 1.167], [1.229, 1.545, 9.941], [3.328, 9.286, 8.409], [6.917, 7.699, 3.863], [7.514, 7.771, 0.399], [5.832, 2.284, 0.686], [4.682, 10.846, 1.434], [8.052, 3.786, 7.093], [2.37, 10.087, 0.135], [3.48, 3.893, 9.759], [3.237, 3.772, 6.106], [7.996, 10.682, 0.575], [7.545, 2.239, 2.538], [4.484, 3.041, 3.246], [6.43, 5.017, 3.666], [7.937, 0.538, 6.015]], "Sn": [[7.993, 6.834, 2.415], [4.162, 10.39, 10.11], [6.578, 0.588, 1.665], [2.909, 3.966, 2.424], [3.632, 2.712, 7.942], [7.134, 5.269, 7.994], [9.026, 4.678, 0.13], [7.054, 10.432, 7.66], [2.928, 7.496, 9.156], [0.485, 9.873, 3.758], [10.696, 6.076, 8.682], [6.267, 2.505, 9.604], [1.63, 3.502, 10.417], [6.15, 3.773, 2.08], [6.264, 7.386, 5.782], [4.817, 4.304, 4.946], [2.137, 8.321, 1.296], [2.763, 7.345, 4.386], [6.098, 7.891, 9.928], [0.169, 5.445, 2.511], [9.547, 2.143, 2.886], [9.35, 8.927, 0.507], [1.174, 0.595, 0.874], [0.954, 1.335, 7.827], [10.388, 9.307, 8.504], [10.161, 6.821, 5.604], [1.225, 4.152, 5.897]]}}, "run_times": ["r²SCAN response to a field in our DFT code, 4 runs (101 atoms): 26 to 34 s each on one H100."]}